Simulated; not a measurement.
{"formula": "Ba2Sr7", "space_group": "P-31m", "property": "magnetic moments under pressure", "method": {"name": "r²SCAN, from cells of slightly less and more volume with the shape and atoms relaxed, at 0 K", "program": "dft", "known_error": "In our tests of r²SCAN on three strongly magnetic metals, the net moment's fall with pressure was within 12% of the measured one in two of them, but three times too small in YFe₂, and in 29 crystals whose d ln m/d ln V was 1 or more, another meta-GGA found no magnetic order in half, and typically differed by a factor of two in the rest."}, "caution": "The crystal's structure or ground state is in some doubt; see the notes after the results.", "values": {"log_moment_slope_with_log_volume": 1.56, "hydrostatic_bulk_modulus_GPa": 10.6}, "structure": {"cell": {"a": 7.546, "c": 10.802}, "sites": [["Ba", "2c", "1/3", "2/3", 0], ["Sr", "1a", 0, 0, 0], ["Sr", "6k", 0.3315, 0, 0.336]], "relaxed_in": "r²SCAN", "starting_structure": "a calculated one from the Alexandria database"}, "ground_state": {"method": "r²SCAN", "program": "dft", "energy_above_hull_meV_per_atom": 7, "magnetic_order": "antiferromagnetic"}, "notes_on_the_results": {"notes": ["With 2% less and more volume (steps of 0.02 in ln V), and the shape and atoms relaxed, in the same magnetic order, the pressure changes by +0.22 and −0.20 GPa, which is a bulk modulus of 10.6 GPa. Each 1% of volume changes a by 0.31% and c by 0.38%.", "The integral of the spin density's size, which is 0.52 μB per atom, changes by −2.70% when squeezed and by +3.54% when stretched, so d ln m/d ln V is 1.56.", "The remaining notes are on the crystal's structure and ground state.", "DFT often gives a metal weak moments that the real one lacks, so this one's may not be real."]}, "run_times": {"this_property": ["r²SCAN relaxation in a fixed cell, 5 runs (18 atoms, 96 k-points, spin-polarised): from 2.0 min (1 step) to 3.1 min (2 steps) on 16 vCPUs (Intel Xeon), summing to 12 min."]}}